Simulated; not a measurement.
{"formula": "Ni3(BO3)2", "space_group": "Pnnm", "property": "refractive index and optical absorption", "method": {"name": "r²SCAN+U by independent particles, moved to HSE06's gap, without excitons, local fields, phonons or spin–orbit coupling", "program": "dft", "known_error": "We have no test on magnets, and in our tests on 54 other crystals with direct gaps over 1.2 eV, it missed the refractive index measured below the gap by 3% on average."}, "notes": ["In a magnet one shift for all transitions is crude, and those within an ion's own shell, which colour many such crystals, are missing.", "The onsets share the error of HSE06's gap. In our tests on 44 magnetic insulators of 3d metals, HSE06 missed the measured gap, mostly an edge of absorption, by 0.7 eV on average, and was usually too wide.", "The remaining notes are on the crystal's structure and ground state.", "In our tests on oxides of divalent Mn or Ni, the gap in r²SCAN with a U was mostly too narrow, by up to 1.8 eV.", "r²SCAN+U can choose the wrong magnetic order, or give one to a crystal that really has none."], "caution": "Some of these results are doubtful; see the notes after them.", "structure": {"cell": {"a": 4.467, "b": 5.408, "c": 8.312}, "sites": [["Ni", "2a", 0, 0, 0], ["Ni", "4f", 0, 0.5, 0.1838], ["B", "4g", 0.4577, 0.254, 0], ["O", "4g", 0.2468, 0.6763, 0], ["O", "8h", 0.2007, 0.702, 0.3598]], "relaxed_in": "r²SCAN+U (U = 2.4 eV on Ni)", "starting_structure": "a measured one from the Crystallography Open Database"}, "values": {"refractive_index_at_long_wavelengths": 1.86, "electronic_permittivity": 3.46, "refractive_index_at_589_nm": 1.89, "refractive_index_at_589_nm_by_polarisation": {"along a": 1.91, "along b": 1.88, "along c": 1.88}, "birefringence_at_long_wavelengths": 0.033, "birefringence_at_589_nm": 0.037, "abbe_number": 44, "onset_of_direct_absorption_at_1_per_μm_eV": 5.02, "onset_above_band_gap_eV": 0.12, "onset_of_direct_absorption_at_10_per_μm_eV": 5.45, "direct_absorption_at_589_nm_per_μm": 0, "efficiency_of_an_ideal_solar_cell_0.5_μm_thick_by_direct_absorption_percent": 0.0}, "ground_state": {"method": "r²SCAN+U", "program": "dft", "energy_above_hull_meV_per_atom": 0, "magnetic_order": "antiferromagnetic"}, "notes_on_the_results": {"notes": ["Every transition is moved up by 1.24 eV, which makes the least direct gap 5.00 eV, as in HSE06. The band gap in HSE06 is 4.90 eV, and without phonons nothing is absorbed between the two.", "The transition across r²SCAN+U's least direct gap is weak: its Kane energy 2|p|²/m is 0.04 eV, as a mean over polarisations (0.00 along a, 0.00 along b and 0.13 along c). No transition at that point up to 3.0 eV higher has a mean Kane energy of 1 eV.", "The polarisations' onsets lie close together: their spread, from where one reaches 1 per μm to where all do, is 0.08 eV.", "Up to 12 eV, the mean ε₂, smoothed, has peaks of 1.9 at 6.5 eV and 3.0 at 10.0 eV.", "The order of its spins splits polarisations that the given structure makes alike, so the spread of the onsets is unsure, and the birefringence may owe something to that order."]}, "run_times": {"this_property": ["HSE06 single point with band energies (44 atoms, 24 k-points, bands at 2 k-points, spin-polarised): 6.3 min on 32 vCPUs (Intel Xeon).", "r²SCAN+U single point with independent-particle optics, 2 runs (44 atoms, 120 k-points, spin-polarised): 6.2 min (1 k-point for the optics, 125 empty bands) and 45 min (162 empty bands) on 16 vCPUs.", "Together these used 17 vCPU-hours."]}}